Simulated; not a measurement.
{"formula": "Ti6Ni7Al16", "space_group": "Fm-3m", "property": "phonon spectrum", "method": {"name": "harmonic phonons by finite displacements in r²SCAN", "program": "The DFT code for the forces and phonopy 4.13 for the interpolation, with our own scripts for the force constants and sums", "known_error": "In our tests on crystals that r²SCAN makes metals without moments, the entropy at 298 K was typically 2% from the measured one and at worst 13% too low (13 crystals), the highest optical frequency at Γ, without any longitudinal shift, typically 4% and at worst 14% (14), and the zone's boundary wasn't tested."}, "notes": ["The force constants are from frozen waves at 3 distinct wavevectors, on a superlattice that is at least 16 Å across.", "The electrons are smeared by 0.15 eV, which weakens any anomaly that comes from the Fermi surface.", "The sums over the modes are given whether or not the crystal survives to each temperature, and leave out anharmonicity, thermal expansion and the electrons' part.", "The k-points can move a metal's low modes far: in our tests a denser mesh raised one by half in one metal, and made a large imaginary one real in another.", "An instability that the Fermi surface causes between the calculated wavevectors could be missed, as could a weak one to a uniform strain.", "The Debye temperature is that of a Debye spectrum with the same mean frequency, and can lie far from the usual one, which rests on the sound waves.", "The dispersion's lines are in the reciprocal axes of the conventional cell, and run from Γ up to the wave that doubles the primitive cell. A point with * is interpolated, which is least sure for the lowest branches, and can make a real mode imaginary."], "values": {"has_imaginary_modes": false, "highest_frequency_cm-1": 435, "optical_frequencies_at_gamma_cm-1": [87, 87, 119, 119, 119, 135, 135, 135, 156, 156, 156, 161, 161, 161, 167, 167, 167, 175, 197, 197, 200, 200, 200, 202, 202, 202, 206, 206, 206, 211, 211, 234, 234, 234, 234, 234, 234, 242, 251, 251, 251, 259, 259, 259, 264, 264, 264, 278, 278, 283, 284, 284, 284, 305, 308, 308, 308, 320, 320, 320, 332, 332, 332, 346, 346, 346, 360, 379, 379, 379, 396, 396, 396, 400, 400, 406, 406, 415, 418, 418, 418, 428, 428, 428], "frequencies_at_zone_boundary_cm-1": {"X": [55, 102, 123, 123, 128, 128, 128, 128, 138, 145, 156, 156, 159, 159, 160, 160, 161, 161, 168, 168, 168, 176, 176, 179, 186, 188, 192, 192, 193, 193, 202, 209, 211, 220, 230, 230, 234, 234, 237, 237, 242, 246, 250, 251, 251, 253, 256, 256, 266, 266, 277, 285, 287, 292, 299, 299, 300, 315, 317, 317, 321, 327, 328, 328, 329, 329, 331, 336, 336, 364, 375, 381, 381, 382, 382, 386, 394, 404, 406, 410, 415, 416, 426, 426, 431, 431, 433], "L": [67, 67, 99, 99, 105, 105, 136, 140, 150, 150, 153, 153, 156, 156, 158, 160, 160, 165, 170, 170, 174, 180, 184, 184, 186, 186, 192, 194, 194, 216, 216, 219, 219, 219, 221, 221, 223, 233, 235, 235, 241, 245, 245, 250, 256, 256, 257, 257, 263, 274, 280, 291, 295, 295, 297, 299, 299, 303, 310, 310, 320, 322, 324, 324, 331, 331, 337, 337, 338, 378, 378, 380, 380, 384, 388, 388, 390, 404, 404, 408, 408, 423, 423, 423, 430, 430, 435]}, "dispersion_cm-1": {"(ζ, 0, 0)": {"ζ = 0": [0, 0, 0, 87, 87, 119, 119, 119, 135, 135, 135, 156, 156, 156, 161, 161, 161, 167, 167, 167, 175, 197, 197, 200, 200, 200, 202, 202, 202, 206, 206, 206, 211, 211, 234, 234, 234, 234, 234, 234, 242, 251, 251, 251, 259, 259, 259, 264, 264, 264, 278, 278, 283, 284, 284, 284, 305, 308, 308, 308, 321, 321, 321, 332, 332, 332, 346, 346, 346, 360, 379, 379, 379, 396, 396, 396, 400, 400, 406, 406, 415, 418, 418, 418, 428, 428, 428], "ζ = 1/2*": [68, 68, 69, 84, 103, 127, 127, 134, 139, 139, 145, 150, 150, 159, 162, 163, 163, 163, 164, 164, 171, 187, 187, 187, 194, 196, 196, 201, 202, 208, 210, 210, 211, 216, 222, 222, 230, 240, 243, 243, 245, 245, 246, 247, 247, 259, 261, 261, 267, 267, 277, 284, 289, 290, 290, 292, 297, 309, 312, 312, 321, 321, 322, 325, 331, 331, 340, 342, 342, 370, 371, 380, 380, 389, 389, 390, 400, 403, 406, 406, 412, 417, 423, 423, 429, 429, 433], "ζ = 1": [55, 102, 123, 123, 128, 128, 128, 128, 138, 145, 156, 156, 159, 159, 160, 160, 161, 161, 168, 168, 168, 176, 176, 179, 186, 188, 192, 192, 193, 193, 202, 209, 211, 220, 230, 230, 234, 234, 237, 237, 242, 246, 250, 251, 251, 253, 256, 256, 266, 266, 277, 285, 287, 292, 299, 299, 300, 315, 317, 317, 321, 327, 328, 328, 329, 329, 331, 336, 336, 364, 375, 381, 381, 382, 382, 386, 394, 404, 406, 410, 415, 416, 426, 426, 431, 431, 433]}, "(ζ, ζ, 0)": {"ζ = 0": [0, 0, 0, 87, 87, 119, 119, 119, 135, 135, 135, 156, 156, 156, 161, 161, 161, 167, 167, 167, 175, 197, 197, 200, 200, 200, 202, 202, 202, 206, 206, 206, 211, 211, 234, 234, 234, 234, 234, 234, 242, 251, 251, 251, 259, 259, 259, 264, 264, 264, 278, 278, 283, 284, 284, 284, 305, 308, 308, 308, 321, 321, 321, 332, 332, 332, 346, 346, 346, 360, 379, 379, 379, 396, 396, 396, 400, 400, 406, 406, 415, 418, 418, 418, 428, 428, 428], "ζ = 1/2*": [63, 74, 90, 95, 126, 130, 132, 133, 137, 147, 150, 153, 154, 155, 159, 159, 160, 161, 166, 171, 176, 178, 186, 186, 188, 189, 194, 196, 196, 203, 207, 217, 217, 221, 224, 224, 230, 234, 234, 241, 242, 243, 249, 252, 252, 253, 258, 260, 260, 271, 282, 288, 289, 289, 295, 296, 303, 308, 309, 317, 319, 320, 323, 327, 330, 330, 337, 338, 338, 372, 380, 380, 382, 382, 383, 388, 393, 404, 407, 408, 409, 420, 423, 426, 429, 430, 434], "ζ = 1": [55, 102, 123, 123, 128, 128, 128, 128, 138, 145, 156, 156, 159, 159, 160, 160, 161, 161, 168, 168, 168, 176, 176, 179, 186, 188, 192, 192, 193, 193, 202, 209, 211, 220, 230, 230, 234, 234, 237, 237, 242, 246, 250, 251, 251, 253, 256, 256, 266, 266, 277, 285, 287, 292, 299, 299, 300, 315, 317, 317, 321, 327, 328, 328, 329, 329, 331, 336, 336, 364, 375, 381, 381, 382, 382, 386, 394, 404, 406, 410, 415, 416, 426, 426, 431, 431, 433]}, "(ζ, ζ, ζ)": {"ζ = 0": [0, 0, 0, 87, 87, 119, 119, 119, 135, 135, 135, 156, 156, 156, 161, 161, 161, 167, 167, 167, 175, 197, 197, 200, 200, 200, 202, 202, 202, 206, 206, 206, 211, 211, 234, 234, 234, 234, 234, 234, 242, 251, 251, 251, 259, 259, 259, 264, 264, 264, 278, 278, 283, 284, 284, 284, 305, 308, 308, 308, 321, 321, 321, 332, 332, 332, 346, 346, 346, 360, 379, 379, 379, 396, 396, 396, 400, 400, 406, 406, 415, 418, 418, 418, 428, 428, 428], "ζ = 1/4*": [54, 54, 79, 79, 94, 123, 123, 125, 141, 141, 143, 150, 157, 157, 158, 159, 159, 167, 167, 167, 173, 191, 191, 192, 195, 195, 197, 197, 197, 212, 212, 212, 215, 215, 223, 223, 230, 234, 239, 239, 246, 247, 247, 250, 253, 253, 261, 264, 264, 272, 282, 283, 286, 286, 292, 292, 301, 303, 310, 310, 320, 322, 322, 325, 331, 331, 342, 342, 343, 371, 376, 376, 382, 389, 389, 394, 403, 403, 403, 407, 407, 421, 421, 421, 429, 429, 433], "ζ = 1/2": [67, 67, 99, 99, 105, 105, 136, 140, 150, 150, 153, 153, 156, 156, 158, 160, 160, 165, 170, 170, 174, 180, 184, 184, 186, 186, 192, 194, 194, 216, 216, 219, 219, 219, 221, 221, 223, 233, 235, 235, 241, 245, 245, 250, 256, 256, 257, 257, 263, 274, 280, 291, 295, 295, 297, 299, 299, 303, 310, 310, 320, 322, 324, 324, 331, 331, 337, 337, 338, 378, 378, 380, 380, 384, 388, 388, 390, 404, 404, 408, 408, 423, 423, 423, 430, 430, 435]}}, "density_of_states": {"bin_width_cm-1": 25, "percent_of_modes": [0, 0, 2, 2, 3, 6, 12, 10, 7, 9, 8, 7, 8, 7, 1, 8, 7, 4]}, "mean_frequency_cm-1": 260, "mean_frequency_by_element_cm-1": {"Ti": 202, "Ni": 198, "Al": 308}, "debye_temperature_of_the_mean_frequency_K": 498, "widest_gap_cm-1": 14, "branch_groups": [{"branches": 69, "range_cm-1": [0, 346], "kinetic_energy_percent": {"Al": 46, "Ni": 29, "Ti": 25}}, {"branches": 18, "range_cm-1": [360, 435], "kinetic_energy_percent": {"Al": 91}}], "zero_point_energy_meV_per_atom": 48.3, "vibrational_free_energy_meV_per_atom": {"50 K": 48, "100 K": 47, "200 K": 36, "298 K": 17, "600 K": -83, "1000 K": -274}, "vibrational_entropy_J_per_K_mol_atoms": {"50 K": 0.9, "100 K": 5.0, "200 K": 15.0, "298 K": 23.1, "600 K": 39.3, "1000 K": 51.7}, "isochoric_heat_capacity_J_per_K_mol_atoms": {"50 K": 2.7, "100 K": 9.9, "200 K": 18.6, "298 K": 21.7, "600 K": 24.1, "1000 K": 24.6}, "isochoric_specific_heat_at_298_K_J_per_g_K": 0.556, "mean_on_site_force_constant_N_per_m": {"Ti": 134, "Ni": 152, "Al": 163}, "rms_displacement_along_one_axis_at_298_K_Å": {"Ti": 0.086, "Ni": 0.069, "Al": 0.069}, "rms_displacement_along_one_axis_at_0_K_Å": {"Ti": 0.046, "Ni": 0.04, "Al": 0.048}}, "structure": {"cell": {"a": 11.734}, "sites": [["Ti", "24e", 0.3173, 0, 0], ["Ni", "4a", 0, 0, 0], ["Ni", "24d", 0, 0.25, 0.25], ["Al", "32f", 0.119, 0.119, 0.119], ["Al", "32f", 0.3372, 0.3372, 0.3372]], "relaxed_in": "r²SCAN", "starting_structure": "a calculated one from the Materials Project"}, "ground_state": {"method": "r²SCAN", "program": "dft", "energy_above_hull_meV_per_atom": 0, "magnetic_order": "none"}, "notes_on_the_results": {"notes": ["The zone's boundary is listed only where a wave doubles the cell. The softest mode there has 78% of its kinetic energy on Ti and 14% on Ni, and moves the atoms mostly across the wavevector. Ti moves furthest."]}, "run_times": {"this_property": ["r²SCAN single point, 28 runs: from 11 s (29 atoms, 6×6×6 k-mesh) to 4.6 min (58 atoms, 108 k-points) on 16 vCPUs (AMD EPYC), summing to 80 min.", "phonopy, phonon spectrum and thermal properties from given force constants (29 atoms): 2 s on 4 vCPUs (AMD EPYC).", "phonopy, phonon density of states from given force constants (29 atoms): 2 s on 4 vCPUs (AMD EPYC).", "phonopy, phonon dispersion from given force constants (29 atoms): 2 s on 4 vCPUs (AMD EPYC).", "Together these used 21 vCPU-hours."]}}